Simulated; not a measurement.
{"formula": "Ca2Bi2O7", "space_group": "Imma", "property": "Seebeck coefficient against doping and temperature", "of": {"carriers": "holes"}, "method": {"name": "Boltzmann equation at a constant relaxation time, on r²SCAN's bands with spin–orbit coupling", "program": "The DFT code and BoltzTraP2 26.3.1"}, "notes": ["BoltzTraP2 interpolated the bands from 162 k-points that symmetry leaves distinct, and misses further points near the edges by about 3 meV.", "Each mass is that of one parabolic band with as many holes and the same conductivity or Seebeck coefficient. Those are of the holes alone, and count the undoped crystal's own among them.", "The values without an axis are for grains of all orientations side by side.", "While one sign of carrier conducts, the coefficient depends on how the relaxation time changes with energy, and not on its length. The second set of values has scattering in proportion to the density of states, which in doped crystals missed measurements by more, nearly always falling short, and sometimes had the wrong sign.", "Doping only moves the Fermi level in the static crystal's bands, which is crude at 10²¹ per cm³. Phonon drag and polarons are left out, and whether the crystal can be so doped or so heated isn't calculated."], "caution": "Some of these results are doubtful; see the notes after them.", "structure": {"cell": {"a": 7.655, "b": 10.629, "c": 7.642}, "sites": [["Ca", "4a", 0, 0, 0], ["Ca", "4c", 0.25, 0.25, 0.25], ["Bi", "4b", 0, 0, 0.5], ["Bi", "4d", 0.25, 0.25, 0.75], ["O", "4e", 0, 0.25, 0.8531], ["O", "8h", 0, 0.0971, 0.2641], ["O", "16j", 0.2177, 0.1182, 0.5525]], "relaxed_in": "r²SCAN", "starting_structure": "a guess, made by putting other elements into another crystal's structure, and relaxing or resizing it with learned potentials"}, "values": {"net_doping_per_cm3": [1e+18, 1e+19, 1e+20, 1e+21], "seebeck_coefficient_microvolt_per_K": {"300 K": [739, 541, 344, 159], "600 K": [807, 610, 412, 215], "900 K": [-89, 613, 443, 245]}, "seebeck_coefficient_with_scattering_by_density_of_states_microvolt_per_K": {"300 K": [685, 486, 291, 115], "600 K": [653, 575, 379, 187], "900 K": [-618, -333, 392, 223]}, "seebeck_coefficient_by_axis_microvolt_per_K": {"a": {"300 K": [743, 545, 350, 186], "600 K": [840, 647, 450, 256], "900 K": [-476, 575, 490, 294]}, "b": {"300 K": [738, 539, 342, 154], "600 K": [801, 603, 405, 208], "900 K": [-53, 608, 434, 236]}, "c": {"300 K": [740, 542, 345, 160], "600 K": [808, 611, 413, 216], "900 K": [89, 623, 442, 244]}}, "conductivity_over_relaxation_time_1e18_per_ohm_m_s": {"300 K": [0.0086, 0.085, 0.84, 7.6], "600 K": [0.0062, 0.062, 0.62, 5.8], "900 K": [0.013, 0.049, 0.48, 4.5]}, "conductivity_over_relaxation_time_by_axis_1e18_per_ohm_m_s": {"a": {"300 K": [0.0013, 0.013, 0.13, 1.2], "600 K": [0.0012, 0.012, 0.12, 1.1], "900 K": [0.009, 0.012, 0.11, 1.1]}, "b": {"300 K": [0.011, 0.11, 1.1, 9.6], "600 K": [0.0076, 0.076, 0.75, 7.0], "900 K": [0.015, 0.057, 0.56, 5.3]}, "c": {"300 K": [0.014, 0.14, 1.3, 12], "600 K": [0.01, 0.099, 0.99, 9.3], "900 K": [0.017, 0.077, 0.76, 7.2]}}, "undoped_seebeck_coefficient_microvolt_per_K": {"600 K": -721, "900 K": -495}, "undoped_seebeck_coefficient_with_scattering_by_density_of_states_microvolt_per_K": {"600 K": -812, "900 K": -523}, "undoped_seebeck_coefficient_by_axis_microvolt_per_K": {"a": {"600 K": -838, "900 K": -561}, "b": {"600 K": -700, "900 K": -487}, "c": {"600 K": -644, "900 K": -446}}, "undoped_conductivity_over_relaxation_time_1e18_per_ohm_m_s": {"600 K": 0.00058, "900 K": 0.029}, "undoped_conductivity_over_relaxation_time_by_axis_1e18_per_ohm_m_s": {"a": {"600 K": 0.00051, "900 K": 0.026}, "b": {"600 K": 0.00061, "900 K": 0.03}, "c": {"600 K": 0.0006, "900 K": 0.029}}, "undoped_carriers_of_each_sign_per_cm3": {"600 K": 6200000000000000.0, "900 K": 3.3e+17}, "fermi_level_below_the_valence_band_top_eV": {"300 K": [-0.16, -0.1, -0.04, 0.03], "600 K": [-0.38, -0.26, -0.14, -0.02], "900 K": [-0.61, -0.44, -0.26, -0.08]}, "conductivity_mass_in_electron_masses": {"300 K": [3.3, 3.3, 3.3, 3.7], "600 K": [4.5, 4.5, 4.5, 4.9], "900 K": [5.9, 5.9, 5.9, 6.2]}, "seebeck_mass_in_electron_masses": {"300 K": [6.7, 6.7, 6.7, 6.6], "600 K": [5.7, 5.7, 5.7, 5.5], "900 K": [4.9, 4.9, 4.9, 4.7]}, "highest_power_factor_over_relaxation_time_1e10_W_per_m_K2_s": {"300 K": 19, "600 K": 27, "900 K": 27}, "doping_at_that_power_factor_per_cm3": {"300 K": 9e+20, "600 K": 1e+21, "900 K": 1e+21}, "seebeck_coefficient_at_that_power_factor_microvolt_per_K": {"300 K": 164, "600 K": 215, "900 K": 245}, "gap_of_these_bands_eV": 1.04}, "ground_state": {"method": "r²SCAN", "program": "dft", "energy_above_hull_meV_per_atom": 0, "magnetic_order": "none"}, "notes_on_the_results": {"notes": ["The undoped crystal's own electrons and holes change the coefficient by 10 μV/K or more up to 10¹⁹ per cm³ at 900 K, and the second set's often at heavier doping and lower temperature too. Those values, of which some even have their sign reversed, hang on the gap, and on giving electrons and holes the same relaxation time. r²SCAN usually makes a gap too narrow. HSE06 gives these bands a gap of 1.93 eV.", "The bands have a gap of 1.04 eV, against a gap of 1.00 eV without spin–orbit coupling.", "Within 0.3 eV of their top, the valence bands have maxima at a point near k = (0, 0, 0.36) (2 valleys), at the zone-boundary point k = (0.5, 0, 0.5) (2 valleys), at the zone-boundary point k = (0, 1, 0) (one valley, 0.04 eV lower), at a point near k = (0.01, 0, 0.12) (2 valleys, 0.13 eV lower) and further off at other points. Here k is in the reciprocal axes of the conventional cell. Valleys with a barrier of under 15 meV between them count as one.", "The undoped values hang on the gap, and the coefficient above all on the assumption that electrons and holes have the same relaxation time. At 600 K they hold only for a perfect crystal, since a real one's defects can outnumber so few carriers. At 600 K the coefficient can be tens of μV/K off, since the sums count no state over 18 kT from the Fermi level. At 300 K the gap is too wide for the sums to give them.", "The highest power factor is sought among the dopings of 10¹⁷ to 10²¹ per cm³ that give the coefficient the carriers' own sign, and leave the Fermi level within 0.5 eV of the gap. At 600 and 900 K it is still rising at one of those limits.", "The remaining notes are on the crystal's structure and ground state.", "At its size, the gap in r²SCAN is typically 20 to 40% too narrow, by our tests, and can be under half the real one."], "on_the_method": {"known_error": "In our only tests with gaps over 1 eV in r²SCAN, on three oxides and TiCoSb, whose gaps reach 2.2 eV, it fell short of all 14 measured coefficients, typically by a third."}}, "run_times": {"this_property": ["r²SCAN+SOC single point with band energies, 3 runs (22 atoms, 3×3×3 k-mesh): from 25 s (bands at 27 k-points) to 1.8 min (bands at 130 k-points) on 16 vCPUs (AMD EPYC), summing to 3.0 min.", "BoltzTraP2, band interpolation and Boltzmann transport (22 atoms, 19 bands, 162 irreducible k-points): 6 s on 4 vCPUs (Intel Xeon).", "BoltzTraP2, band interpolation and search for valleys (22 atoms, 19 bands, 162 irreducible k-points): 3 s on 4 vCPUs (Intel Xeon).", "Together these used 48 vCPU-minutes."]}}